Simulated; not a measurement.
{"formula": "SrPd9Pt3", "space_group": "C2/m", "property": "electric field gradients and quadrupole couplings", "method": {"name": "r²SCAN", "program": "our DFT code", "known_error": "These runs use's own PAW data, which differ from the ground state's."}, "notes": ["The gradients are for atoms at rest. Vzz is the tensor's principal value of largest size. A coupling is the size of eQVzz/h, for the isotope's tabulated quadrupole moment Q (Stone, IAEA, INDC(NDS)-0833, 2021). A site's number counts its element's sites in the structure's order.", "Spin–orbit coupling is left out, which can move the gradients at and beside Pt. In our tests it moved some heavy elements' by next to nothing, and Bi's in Bi₂Se₃ by over half."], "caution": "Some of these results are doubtful; see the notes after them.", "structure": {"cell": {"a": 5.268, "b": 12.868, "c": 6.938, "beta": 112.05}, "sites": [["Sr", "2a", 0, 0, 0], ["Pd", "2d", 0, 0.5, 0.5], ["Pd", "8j", 0.1121, 0.3882, 0.224], ["Pd", "8j", 0.171, 0.1758, 0.3513], ["Pt", "2c", 0, 0, 0.5], ["Pt", "4e", 0.25, 0.25, 0]], "relaxed_in": "r²SCAN", "starting_structure": "a calculated one from the Alexandria database"}, "values": {"sites": {"Sr": {"Vzz_1e21_V_per_m2": 0.85, "asymmetry": 0.11, "isotope": "87Sr", "quadrupole_coupling_size_MHz": 6.24, "highest_NQR_line_MHz": 1.04}, "Pd1": {"Vzz_1e21_V_per_m2": -2.17, "asymmetry": 0.57, "isotope": "105Pd", "quadrupole_coupling_size_MHz": 34.6, "highest_NQR_line_MHz": 9.81}, "Pd2": {"Vzz_1e21_V_per_m2": -1.55, "asymmetry": 0.34, "isotope": "105Pd", "quadrupole_coupling_size_MHz": 24.7, "highest_NQR_line_MHz": 7.24}, "Pd3": {"Vzz_1e21_V_per_m2": 2.27, "asymmetry": 0.88, "isotope": "105Pd", "quadrupole_coupling_size_MHz": 36.2, "highest_NQR_line_MHz": 9.77}, "Pt1": {"Vzz_1e21_V_per_m2": 3.37, "asymmetry": 0.4, "Vzz_axis": "at 84° to its shortest bond (to Pd)"}, "Pt2": {"Vzz_1e21_V_per_m2": 3.77, "asymmetry": 0.22, "Vzz_axis": "at 55° to its shortest bond (to Pd)"}}}, "ground_state": {"method": "r²SCAN", "program": "our DFT code", "energy_above_hull_meV_per_atom": 57, "magnetic_order": "none"}, "notes_on_the_results": {"notes": ["At Pt1, a coarser mesh of k-points changes the gradient by 6%.", "At Pt2, a coarser mesh of k-points changes the gradient by 5%.", "By Löwdin's projections in our DFT code, Pt1's d orbitals hold 8.95 electrons, and dxy + dx²−y² − (dxz + dyz)/2 − dz² is −0.11, with z along the axis of Vzz; Pt2's d orbitals hold 8.93 electrons, and dxy + dx²−y² − (dxz + dyz)/2 − dz² is −0.14, with z along the axis of Vzz. These counts move charge from anions to cations, so they compare only between sites with like neighbours, and to about 0.03 electron. A positive imbalance makes Vzz more positive, but uneven p orbitals, which aren't counted, often outweigh it.", "The gradient at Pd1, Pd2, Pd3, Pt1 and Pt2 is what is left of large parts that cancel. In our repeats of gradients over 0.3 × 10²¹ V/m² that passed our other checks, our DFT code's and VASP's sizes differed by over a quarter at 3 of 36 sites of Pd.", "At Sr, Pd1, Pd2 and Pd3, a coarser mesh of k-points may change the gradient by up to a quarter, or by 0.04 × 10²¹ V/m² where it is small.", "We haven't compared a gradient at Pt1 and Pt2 with measurement, so the known error doesn't cover it.", "Where the asymmetry is near 1, Vzz's sign and axis say little."]}, "run_times": {"this_property": ["Our DFT code, r²SCAN single point with electric field gradients (13 atoms, 900 k-points): 81 s on 16 vCPUs (Intel Xeon).", "Our DFT code, r²SCAN single point with electric field gradients on a coarser k-mesh as a check (13 atoms, 384 k-points): 1.7 min on 4 vCPUs (Intel Xeon).", "Our DFT code, r²SCAN single point (13 atoms, 384 k-points): 25 s on 16 vCPUs (AMD EPYC).", "Together these used 35 vCPU-minutes."]}}